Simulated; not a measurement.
{"formula": "Ca5GeSi2", "space_group": "I4/mcm", "property": "Bader charges", "method": {"name": "r²SCAN, with Bader's analysis of the density", "program": "our DFT code", "known_error": "In our tests on over 100 crystals, our DFT code's and VASP's mean charges of an element differed by 0.01 e in the median, and by about 0.3 e at most, in perchlorates, where our DFT code's match a calculation with all the electrons."}, "notes": ["A Bader charge is not an oxidation state: in a salt it's usually smaller, and in an alloy it also counts how the atoms share the space.", "Our own script averages the atoms' charges, and gives any maximum of the density on a bond between two like atoms of a non-metal or metalloid to those atoms.", "Electrons between the atoms, as in an electride, count as an atom's unless the density has a maximum there."], "values": {"mean_charges_e": {"Ca": 1.32, "Ge": -2.64, "Si": -1.97}, "mean_basin_volumes_Å3": {"Ca": 16.4, "Ge": 58.2, "Si": 38.3}}, "structure": {"cell": {"a": 7.65, "c": 14.799}, "sites": [["Ca", "4c", 0, 0, 0], ["Ca", "16l", 0.1808, 0.6808, 0.1387], ["Ge", "4a", 0, 0, 0.25], ["Si", "8h", 0.3877, 0.8877, 0]], "relaxed_in": "r²SCAN", "starting_structure": "a calculated one from the Alexandria database"}, "ground_state": {"method": "r²SCAN", "program": "our DFT code", "energy_above_hull_meV_per_atom": 0, "magnetic_order": "none"}, "run_times": {"this_property": ["Our DFT code, r²SCAN single point with Bader charges (16 atoms, 200 k-points): 41 s on 4 vCPUs (AMD EPYC)."]}}